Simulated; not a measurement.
{"material": "amorphous SiO₂/largely crystalline HfO₂ with an oxide layer of 75% Sc and 25% Al", "family": "dipole layers between amorphous silica and largely crystalline hafnia", "design": {"dopant": "Sc", "codopant": "Al", "share": 25}, "added_cations_1e14_per_cm2": {"Al": 1.81, "Sc": 5.44}, "method": "Learned potentials made this structure. NEP89 quenched the two films, and PET-MAD relaxed them, and then, with every mass set to 25 u, melted the middle of the stack at 5000 K, held it at 3200 K for 4.5 ps, cooled it to 1400 K in 9 ps and then to 100 K, and relaxed it. r²SCAN at 500 eV (PAW, Γ point, dipole correction) then relaxed it for up to 12 steps, towards 0.12 eV/Å. Atoms tagged 0 stayed where the potentials put them, and those tagged 2 moved as one body. The undoped stacks' and crystalline oxides' values were calculated beforehand in the DFT code, with the same PAW files. A threshold shift is the vacuum step of a blank, which is the same stack with a layer of HfO₂, less this stack's.", "check_against_measurements": "This method missed its check: for six elements, differences between mean shifts were 0.32 V off, where 0.25 was allowed and predicting no change gives 0.44. That supports a large change's direction, and not its size. The other quantities are unchecked. Measured with Al alone, in other stacks: +40 mV for each 10¹⁴/cm² (Suarez-Segovia et al., IEEE Electron Device Letters), and +0.12 V for 0.56 nm of its oxide (Zheng et al., IEEE Transactions on Electron Devices, 2022). Measured with Sc alone, in other stacks: −0.05 V for a whole film of its oxide, with fixed charge taken out (Adachi et al., ECS Transactions 11(4), 157, 2007).", "limits": "There is no silicon channel, gate metal or fixed charge, and the layer was put at the interface by hand. The potentials have no explicit long-range electrostatics. PET-MAD's energies favour large dipoles more than r²SCAN's do, so it probably exaggerates differences between layers. The slab's free faces can set its gap. The melt's height is fixed by an assumed volume for each oxide, which the added thickness mostly repeats.", "note": "This is one small glass. Its step scatters from glass to glass by 0.6 to 1.2 V, depending on the layer, so only the mean of many is a prediction. A state's shares are as the DFT code divides it among the atoms, and another division would give other shares.", "zero_of_the_shifts": "The blank only adds HfO₂ to HfO₂, which should shift nothing, yet its vacuum step lies 0.26 ± 0.05 V from that of the stack with no layer, for an unknown cause. So the zero of these shifts is unsure by about that much, and those from the blank were mostly more negative than the measured ones. This layer's mean shift is negative from the blank and positive from the stack with no layer, so the calculation doesn't show which way it moves a threshold.", "threshold_shift_of_all_cells_V": {"mean": -0.063, "standard_error": 0.067, "cells": 127, "mean_from_the_stack_with_no_layer": 0.198}, "r2SCAN": {"vacuum_step_hafnia_less_silica_eV": -0.15, "slab_gap_eV": 4.0, "highest_filled_state_shares": {"O": 0.94, "Si": 0.0, "Hf": 0.03, "Sc": 0.03, "Al": 0.0}, "lowest_empty_state_shares": {"O": 0.62, "Si": 0.35, "Hf": 0.0, "Sc": 0.03, "Al": 0.0}, "threshold_shift_V": -1.458, "largest_force_left_eV_per_angstrom": 0.098, "dopants": {"Al": {"effective_coordination_number": 3.98, "oxygen_bond_angstrom": 1.779, "share_of_its_oxygens_on_Si": 0.57, "share_of_its_oxygens_on_Hf": 0.43}, "Sc": {"effective_coordination_number": 4.93, "oxygen_bond_angstrom": 2.087, "share_of_its_oxygens_on_Si": 0.42, "share_of_its_oxygens_on_Hf": 0.62}}, "Si_O_Si_bridges": 40, "oxygens_on_one_Si": 15, "O_O_bonds": 0}, "structure_from_the_learned_potentials": {"cell_angstrom": [10.5, 10.5, 29.0], "elements": "O O O Si O Si O Si O O O Si Si O Si O Si O O Si O O O Si Si O O O Si Si O Si O Si O Si O Si O Si O O Si O Si O O O O Si O O O O O O O O O O Si O Si O Si O O O O O Si O Hf Hf O Hf O O O O O O Hf O Hf Hf O Hf O Hf O O O O O Hf Hf Hf O O Hf O Hf O O O O Hf Hf O O O Hf O O O Hf O O Hf O O O Hf O O O O O O Hf O Hf O O O Hf O O Hf O O Hf O Sc Sc O Al O O O O O O Al O Sc Sc O O Sc O Sc O", "tags": "11101001101000111110100100000011100101010110010010110101001111001000111022211212212212111122111211121212112121212212112221222121211121221212122111111111111111111111", "positions_angstrom": [[2.643, 6.042, 10.27], [9.566, 1.028, 14.892], [4.707, 0.008, 9.962], [3.048, 6.274, 8.685], [7.888, 6.67, 11.582], [3.704, 4.766, 6.22], [3.866, 1.414, 7.73], [2.78, 0.365, 13.411], [5.088, 3.492, 14.515], [5.513, 8.206, 5.605], [7.594, 2.804, 14.017], [8.765, 9.824, 6.538], [5.03, 0.634, 8.547], [2.208, 0.648, 5.781], [3.516, 9.902, 10.877], [6.234, 8.254, 10.231], [5.627, 7.156, 9.238], [7.976, 9.459, 11.472], [8.501, 1.481, 10.067], [8.962, 6.721, 6.729], [6.817, 5.463, 14.398], [8.94, 5.704, 8.009], [10.147, 10.12, 5.693], [2.494, 7.057, 11.625], [7.987, 1.631, 8.524], [7.657, 6.452, 5.758], [0.04, 3.918, 9.166], [5.44, 9.821, 7.656], [5.764, 9.775, 6.048], [8.961, 4.293, 8.805], [3.532, 0.539, 12.007], [7.018, 8.158, 11.644], [0.849, 1.534, 8.94], [3.611, 1.467, 6.13], [2.461, 5.691, 5.617], [6.465, 3.993, 13.832], [8.666, 0.412, 7.728], [0.61, 4.804, 14.985], [1.766, 6.825, 7.864], [0.884, 10.424, 9.268], [6.324, 6.992, 7.802], [8.171, 4.436, 10.194], [8.219, 1.304, 14.022], [6.371, 1.542, 8.597], [6.106, 6.777, 6.197], [8.973, 1.088, 12.495], [8.414, 3.063, 7.875], [5.112, 5.533, 5.794], [2.188, 10.024, 10.019], [1.471, 6.856, 6.255], [5.875, 5.759, 10.066], [10.154, 10.103, 10.286], [4.819, 0.511, 5.453], [3.566, 9.719, 14.194], [8.879, 8.308, 7.134], [6.475, 4.294, 12.184], [3.632, 4.993, 7.84], [3.628, 3.132, 5.807], [3.005, 6.449, 13.024], [2.571, 1.851, 14.079], [8.888, 0.239, 11.103], [6.212, 8.004, 13.0], [1.202, 9.896, 6.2], [1.726, 8.403, 5.72], [7.063, 5.261, 11.055], [1.096, 9.805, 7.804], [4.09, 7.516, 8.883], [7.354, 10.024, 5.721], [7.368, 10.084, 17.43], [0.738, 2.477, 11.489], [0.506, 2.655, 9.996], [10.402, 6.494, 5.987], [4.158, 9.471, 23.113], [9.415, 9.466, 23.125], [5.305, 0.718, 23.547], [3.223, 9.697, 16.124], [1.684, 4.132, 19.86], [0.379, 2.466, 21.728], [6.989, 7.79, 19.914], [5.63, 5.97, 21.728], [5.301, 4.221, 23.542], [2.261, 4.887, 15.282], [4.154, 5.968, 23.112], [8.161, 2.466, 21.542], [5.681, 0.82, 17.694], [1.496, 0.718, 22.01], [4.123, 5.607, 17.649], [0.492, 7.983, 18.064], [10.124, 9.753, 18.895], [8.003, 6.057, 19.453], [0.382, 9.468, 21.73], [8.156, 5.97, 21.541], [6.773, 7.85, 15.852], [6.88, 4.193, 19.92], [4.335, 2.77, 17.623], [1.491, 7.717, 22.006], [5.53, 4.205, 18.331], [3.071, 2.44, 19.358], [1.769, 7.765, 19.909], [2.865, 0.723, 23.485], [8.088, 9.302, 15.658], [0.058, 7.712, 23.54], [2.89, 5.924, 19.373], [5.301, 7.718, 23.543], [4.191, 4.199, 19.786], [7.244, 0.738, 19.844], [8.119, 0.718, 23.503], [5.273, 7.249, 17.361], [4.156, 2.468, 23.115], [1.85, 0.774, 19.832], [2.904, 5.964, 21.523], [0.916, 7.436, 11.759], [1.492, 4.216, 22.008], [2.91, 9.479, 21.525], [2.128, 9.348, 17.969], [5.636, 9.471, 21.733], [8.184, 2.531, 19.394], [9.902, 8.754, 16.469], [2.861, 4.219, 23.481], [9.413, 2.464, 23.125], [0.376, 5.965, 21.725], [1.299, 6.024, 18.088], [8.116, 7.719, 23.498], [6.746, 4.219, 22.024], [0.058, 4.215, 23.542], [6.842, 2.566, 17.873], [2.908, 2.466, 21.524], [7.183, 0.172, 14.475], [2.862, 7.72, 23.475], [9.28, 4.438, 19.272], [3.376, 9.341, 19.489], [0.202, 6.227, 14.32], [9.41, 5.964, 23.124], [9.833, 2.11, 18.407], [8.115, 4.217, 23.498], [8.165, 9.476, 21.542], [0.391, 4.024, 18.154], [0.062, 0.715, 23.545], [4.259, 7.517, 19.273], [6.75, 0.719, 22.027], [9.312, 7.338, 18.839], [5.635, 2.468, 21.734], [6.746, 7.719, 22.025], [4.444, 0.884, 16.117], [0.535, 9.26, 14.829], [0.462, 1.847, 13.495], [1.483, 0.179, 16.036], [2.825, 6.545, 14.77], [2.017, 7.974, 15.566], [6.701, 5.887, 17.877], [9.262, 8.619, 13.944], [4.719, 9.243, 17.541], [3.492, 8.374, 11.382], [4.49, 6.975, 15.39], [6.027, 7.019, 14.448], [1.804, 2.544, 17.754], [9.837, 7.085, 12.843], [0.75, 0.679, 18.01], [0.237, 3.654, 13.953], [4.392, 0.692, 19.273], [3.607, 2.814, 15.549], [10.32, 4.514, 16.363], [8.224, 9.42, 19.365], [1.222, 10.387, 13.205]]}, "structure_after_r2SCAN": {"cell_angstrom": [10.5, 10.5, 29.0], "elements": "O O O Si O Si O Si O O O Si Si O Si O Si O O Si O O O Si Si O O O Si Si O Si O Si O Si O Si O Si O O Si O Si O O O O Si O O O O O O O O O O Si O Si O Si O O O O O Si O Hf Hf O Hf O O O O O O Hf O Hf Hf O Hf O Hf O O O O O Hf Hf Hf O O Hf O Hf O O O O Hf Hf O O O Hf O O O Hf O O Hf O O O Hf O O O O O O Hf O Hf O O O Hf O O Hf O O Hf O Sc Sc O Al O O O O O O Al O Sc Sc O O Sc O Sc O", "tags": "11101001101000111110100100000011100101010110010010110101001111001000111022211212212212111122111211121212112121212212112221222121211121221212122111111111111111111111", "positions_angstrom": [[2.703, 6.036, 10.284], [9.846, 1.539, 14.852], [4.794, 0.023, 9.979], [3.048, 6.274, 8.685], [7.993, 6.714, 11.468], [3.704, 4.766, 6.22], [3.866, 1.414, 7.73], [2.839, 0.431, 13.402], [5.347, 3.729, 14.607], [5.513, 8.206, 5.605], [7.751, 2.929, 13.878], [8.765, 9.824, 6.538], [5.03, 0.634, 8.547], [2.208, 0.648, 5.781], [3.602, 9.925, 10.888], [6.324, 8.306, 10.162], [5.637, 7.197, 9.234], [8.103, 9.536, 11.378], [8.553, 1.514, 10.048], [8.962, 6.721, 6.729], [7.239, 5.586, 14.258], [8.94, 5.704, 8.009], [10.147, 10.12, 5.693], [2.66, 7.052, 11.65], [7.987, 1.631, 8.524], [7.657, 6.452, 5.758], [0.04, 3.918, 9.166], [5.44, 9.821, 7.656], [5.764, 9.775, 6.048], [8.961, 4.293, 8.805], [3.617, 0.575, 12.004], [7.181, 8.226, 11.536], [1.005, 1.582, 8.881], [3.611, 1.467, 6.13], [2.461, 5.691, 5.617], [6.666, 4.139, 13.794], [8.666, 0.412, 7.728], [1.004, 4.977, 14.883], [1.766, 6.825, 7.864], [1.001, 10.475, 9.252], [6.324, 6.992, 7.802], [8.168, 4.438, 10.184], [8.484, 1.5, 13.999], [6.371, 1.542, 8.597], [6.106, 6.777, 6.197], [9.156, 1.166, 12.472], [8.414, 3.063, 7.875], [5.112, 5.533, 5.794], [2.314, 10.039, 9.964], [1.471, 6.856, 6.255], [5.886, 5.811, 10.061], [10.292, 10.205, 10.283], [4.819, 0.511, 5.453], [3.468, 9.581, 14.04], [8.879, 8.308, 7.134], [6.479, 4.42, 12.167], [3.632, 4.993, 7.84], [3.628, 3.132, 5.807], [3.261, 6.496, 13.035], [2.784, 1.92, 14.087], [9.023, 0.32, 11.096], [6.427, 8.12, 12.926], [1.202, 9.896, 6.2], [1.726, 8.403, 5.72], [7.1, 5.33, 11.018], [1.096, 9.805, 7.804], [4.09, 7.516, 8.883], [7.354, 10.024, 5.721], [7.938, 10.096, 17.318], [0.939, 2.517, 11.421], [0.652, 2.694, 9.943], [10.402, 6.494, 5.987], [4.851, 9.512, 22.92], [10.108, 9.508, 22.932], [5.998, 0.759, 23.354], [3.704, 9.68, 16.007], [2.352, 4.131, 19.655], [1.072, 2.507, 21.535], [7.678, 7.826, 19.706], [6.324, 6.011, 21.535], [5.994, 4.262, 23.349], [2.644, 4.913, 15.211], [4.847, 6.009, 22.919], [8.854, 2.508, 21.349], [6.228, 0.851, 17.438], [2.189, 0.759, 21.817], [4.754, 5.639, 17.472], [1.184, 7.987, 17.789], [10.776, 9.727, 18.675], [8.689, 6.087, 19.246], [1.075, 9.509, 21.537], [8.849, 6.011, 21.348], [7.3, 7.904, 15.715], [7.539, 4.222, 19.71], [4.988, 2.755, 17.457], [2.184, 7.758, 21.813], [6.197, 4.22, 18.133], [3.716, 2.476, 19.175], [2.444, 7.786, 19.686], [3.558, 0.764, 23.293], [8.613, 9.351, 15.538], [0.751, 7.754, 23.347], [3.538, 5.94, 19.189], [5.994, 7.76, 23.35], [4.864, 4.22, 19.59], [7.939, 0.774, 19.695], [8.812, 0.76, 23.31], [5.904, 7.289, 17.273], [4.849, 2.509, 22.922], [2.49, 0.86, 19.648], [3.597, 6.006, 21.33], [1.086, 7.427, 11.839], [2.185, 4.257, 21.815], [3.603, 9.52, 21.332], [2.776, 9.456, 17.857], [6.329, 9.512, 21.54], [8.824, 2.555, 19.203], [10.432, 8.795, 16.244], [3.554, 4.261, 23.288], [10.106, 2.505, 22.932], [1.069, 6.006, 21.532], [1.932, 5.996, 17.929], [8.809, 7.76, 23.305], [7.439, 4.26, 21.831], [0.751, 4.256, 23.35], [7.467, 2.556, 17.685], [3.602, 2.507, 21.331], [7.584, 0.291, 14.548], [3.555, 7.761, 23.282], [9.948, 4.45, 19.126], [4.065, 9.375, 19.323], [0.638, 6.521, 14.453], [10.103, 6.006, 22.931], [10.494, 2.142, 18.247], [8.808, 4.259, 23.305], [8.858, 9.517, 21.349], [1.015, 4.054, 17.968], [0.755, 0.756, 23.352], [4.935, 7.541, 19.128], [7.444, 0.761, 21.834], [9.991, 7.291, 18.519], [6.328, 2.51, 21.541], [7.439, 7.76, 21.832], [4.833, 0.879, 15.916], [1.084, 8.96, 14.614], [0.694, 2.106, 13.475], [1.91, 0.072, 15.906], [3.309, 6.532, 14.803], [2.483, 7.838, 15.8], [7.341, 5.919, 17.702], [9.599, 8.611, 13.782], [5.318, 9.292, 17.373], [3.608, 8.387, 11.351], [4.95, 7.12, 15.302], [6.453, 7.137, 14.356], [2.484, 2.605, 17.457], [10.028, 6.942, 12.889], [1.35, 0.687, 17.845], [0.564, 4.062, 13.645], [5.053, 0.737, 19.089], [3.898, 2.828, 15.611], [10.742, 4.518, 16.228], [8.87, 9.463, 19.185], [1.271, 10.556, 13.191]]}, "run_times": ["melt and quench of 2 cells with the learned potential PET-MAD, 64 runs (164 atoms): 2,057 to 5,938 s each on 4 vCPUs (AMD EPYC, Intel Xeon).", "r²SCAN relaxation, 128 runs (164 atoms): 103 to 852 s each on 16 vCPUs (AMD EPYC, Intel Xeon).", "HSE06 single point, 4 runs (164 atoms): 403 to 654 s each on 16 vCPUs (AMD EPYC)."]}